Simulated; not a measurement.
{"step": "SiH3Cl* → SiH2Cl* + H*", "covered_by": "W*, 23 in the cell, or 18.5 a nm²", "face": "tetragonal WSi₂(112)", "about": "Part of a network of reactions for the thermal atomic layer deposition of WSi2 on itself. The slab was cut from the crystal at rev-vdW-DF2's lattice (a = 3.226, c = 7.858 Å), and is 8.4 Å thick, with its lowest 57% of atoms held and Si outermost. In rev-vdW-DF2 it had the lowest surface energy of 19 endings of 9 low-index faces that aren't polar, each in its smallest cell, at chemical potentials midway between those of the film's equilibria with its two neighbouring solids. In rev-vdW-DF2's tests of this slab with Cl, CO and an adatom, a finer k-mesh than the energies' moved an energy of adsorption by up to 0.005 eV (0.3%), a wider cell (where the site was the same) by 0.04 eV (2.4%), and more held layers by 0.09 eV (5.5%), where the percentages are of those energies' mean size. Its outer atoms shift off their symmetric places, in patterns that lie within 0.02 eV a cell of one another. The film is taken to be this form of the crystal, though it may grow in another, or be amorphous.", "method": "Plane-wave PAW DFT in our DFT code. rev-vdW-DF2 made the structures and vibrations, from starts that learned potentials proposed, and r²SCAN+rVV10, optB88-vdW and RPBE are single points on those structures. optB88-vdW is close kin to rev-vdW-DF2, so their agreement shows little. RPBE has no dispersion, so it binds large fragments too weakly, to the slab and to each other. A star marks what is adsorbed. Energies are electronic, with no zero-point energy unless they say so. PET-MAD ran with D3 dispersion. The slab is W24Si60, with its lowest 48 atoms held, in a cell of 1.24 nm² by 27.5 Å, with a dipole correction. Its k-mesh is 2×2 shifted for structures and 3×3 for energies, which are extrapolated from a Gaussian smearing of 0.2 eV. Each energy had a search for lower electronic states. rev-vdW-DF2's also tested for a magnet, and the other methods have spin only where it found one. In a bond or a structure the slab's atoms are marked (s) and the layer's (l), and z is from the slab's highest atom under the layer alone. Atoms count as bonded within 1.22 times the sum of their covalent radii plus 0.1 Å, and hollows of different stacking aren't told apart. Wavenumbers are with the slab held still, so by the reduced mass the stretch of a bond to one of its atoms is too low, by up to about half where that atom is much the lighter. The layer is held still too, so the stretch of a heavy atom's bond to one of its light atoms can be several times too low. The layer serves as the surface. Its atoms stay near their places in the lowest arrangement found in which all touch the slab, and none of the slab's moves by over about 1.8 Å. Each energy is taken against that layer alone. Whatever the equation names is added to the whole layer. Whether such a layer would form, or last at a process's temperature, isn't tested here. Each reactant and product is at its lowest found, in a cell of its own with the whole layer.", "the_layer_alone_in_rev-vdW-DF2": {"copies_by_their_bonds": {"W to 1 Si": 8, "W to 5 Si and 2 W": 5, "W to 2 Si": 4, "W to 3 Si and 1 W": 3, "W to 2 Si and 1 W": 2, "W to 5 Si and 1 W": 1}, "contacts_of_bonding_length_between_copies": {"W–W": 73}}, "search": "The learned potential PET-MAD began 36 scans and 80 guesses with the bonds half made, and refined the lowest. DFT tried 3 of its lowest paths, and a lower one may exist. Moves between sites are taken to be faster than the step.", "known_errors": ["Against 15 barriers of small molecules on Ru, Rh, Ir and NiAl, derived from measurements (three are those of functionals that match molecular beams, one of them RPBE), the mean absolute error was 0.41 eV (46% of the mean size) in rev-vdW-DF2, 0.50 (55%) in r²SCAN+rVV10, 0.35 (39%) in optB88-vdW and 0.16 (18%) in RPBE. On average rev-vdW-DF2 put the 7 from the gas 0.56 eV (77%) too low, the 5 splittings on the surface 0.29 eV (31%) too low and the 3 recombinations 0.28 eV (22%) too high. In rev-vdW-DF2, 29 differences between them of over 0.2 eV (0.87 on average) were 58% off, and 86% had the right sign. So rev-vdW-DF2 missed our pass mark (0.2 eV and 25%, with differences under 50% off and 85% right in sign). RPBE met it. Trends between faces are barely tested. No measured case had a halogen, a precursor or a large ligand, or was on Mo or a silicide.", "That check is of clean faces. Among spectators only two values were checked, water's binding among O on Ru and CO's barrier to burning among O on Rh (with 0.44 of a layer, against the measured 0.5), and the mean absolute error was 0.18 eV (20% of the mean size) in rev-vdW-DF2, 0.33 (37%) in r²SCAN+rVV10, 0.18 (21%) in optB88-vdW and 0.27 (30%) in RPBE. These are too few for a pass.", "A lower arrangement may exist. A fragment that is no step's reactant has seldom had such a start.", "Of 161 random states and tops on covered faces, a search twice as long from another seed found one lower by over 0.1 eV for 29 (18%), by 1.12 eV at most, and only a higher one for 25. It found one for 1 of the 2 that had none.", "In 14 random cases with no spin in the narrower cells, VASP's r²SCAN+rVV10 gave the saddles' heights over their two ends within 0.008 eV of this program's on average (1.0% of their mean size), and 0.04 eV at worst."], "outcome": "On the lowest proposed path DFT couldn't converge this step's saddle, so the barrier is only an estimate, which may be too high or too low. The top is no stationary point: DFT relaxed it with its reacting coordinates held where PET-MAD's path was highest, and with springs on any other bond within the adsorbate that was about to part. ", "top_above_the_free_molecule_eV": {"clean": {"rev-vdW-DF2": -0.04, "r²SCAN+rVV10": -0.02, "optB88-vdW": -0.01, "RPBE": 0.46}}, "top_above_the_products_eV": {"clean": {"rev-vdW-DF2": 1.47, "r²SCAN+rVV10": 1.68, "optB88-vdW": 1.54, "RPBE": 1.5}}, "in_rev-vdW-DF2": {"apart": {"H*": "H to 2 W", "SiH2Cl*": "Si to 2 W; H to 1 W; Cl to 1 W"}, "at_the_top": {"bonds_to_the_slab_Å": {"Si1–W(l)": [2.49], "H2–W(l)": [1.8], "Cl5–W(l)": [2.35]}, "own_bonds_Å": {"Si1–H3": 1.5, "Si1–H4": 1.5, "Si1–Cl5": 2.52}, "bader_charge_e": -0.76, "bader_charges_e": {"Si1": 1.49, "H2": -0.38, "H3": -0.64, "H4": -0.64, "Cl5": -0.6}, "work_function_eV": {"the_layer_alone": 4.53, "with_it": 4.7}, "wavenumbers_cm-1": "449i 60 77 88 159 260 307 354 561 650 710 888 1650 2091 2124", "structure_Å": "Si1 0.00 0.00 4.72; H2 -1.30 1.76 4.19; H3 0.97 0.68 5.65; H4 -1.02 -0.67 5.59; Cl5 1.45 -2.04 5.02; W(l) -0.70 1.14 2.62; W(l) 1.68 -2.39 2.70"}}, "notes": ["SiH3Cl* has no energy on this layer, as no state was found in which both stay whole.", "On the clean face, the saddle's mode hardly changes the reacting Si–H distance, so it's mainly another motion, such as a turn, a slide or an approach to the slab.", "The two faces' tops are bound in unlike ways, so their difference includes a change of path."], "doubts": ["Some of these results are doubtful; see the notes after them."], "notes_on_the_results": {"doubts": ["In rev-vdW-DF2 2 of 5 starts of SiH2Cl* didn't stay as they were. The lowest of those became Cl* + 2 H* + Si*, 2.15 eV below the given state, which may be short-lived.", "The top moves an atom of the slab or the layer by 0.89 Å, so it doesn't simply lie on the face as that was cut.", "The layer itself may not last. In rev-vdW-DF2 a structure of it in which a copy rose out of contact with the slab lay 0.14 eV lower, and was set aside."]}, "run_times": ["a search for a fragment's layers with the learned potential PET-MAD (112 atoms): 5,081 s on 16 vCPUs (AMD EPYC).", "anneals by molecular dynamics, and relaxations with a learned potential, and not DFT (107 atoms): 39 s on one shared H100.", "relaxations with a learned potential, and not DFT (107 atoms): 2 s on one shared H100.", "rev-vdW-DF2 relaxation of a slab in our DFT code, 5 runs (107 atoms): 163 to 266 s each on 16 vCPUs (AMD EPYC, Intel Xeon).", "rev-vdW-DF2 single point on a slab in our DFT code, with a search for lower electronic states, 4 runs (107 to 112 atoms): 27 to 498 s each on 16 vCPUs (AMD EPYC).", "a search for a fragment's poses with the learned potential PET-MAD (112 atoms): 699 s on 16 vCPUs (AMD EPYC).", "a search for a step's saddles with the learned potential PET-MAD (112 atoms): 5,512 s on 16 vCPUs (AMD EPYC).", "rev-vdW-DF2 search for a saddle and its ends in our DFT code, with the learned potential PET-MAD choosing the steps (112 atoms): 2,432 s on 16 vCPUs (AMD EPYC).", "r²SCAN+rVV10 single point on a slab in our DFT code, with a search for lower electronic states, 2 runs (107 to 112 atoms): 154 to 396 s each on 16 vCPUs (AMD EPYC, Intel Xeon).", "optB88-vdW single point on a slab in our DFT code, with a search for lower electronic states, 2 runs (107 to 112 atoms): 53 s each on 16 vCPUs (AMD EPYC).", "RPBE single point on a slab in our DFT code, with a search for lower electronic states, 2 runs (107 to 112 atoms): 47 to 90 s each on 16 vCPUs (AMD EPYC, Intel Xeon).", "rev-vdW-DF2 force constants of an adsorbate by finite differences in our DFT code (112 atoms): 1,403 s on 16 vCPUs (Intel Xeon)."]}